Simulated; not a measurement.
{"formula": "La3SbTe2", "space_group": "C2/c", "property": "electric field gradients and quadrupole couplings", "method": {"name": "r²SCAN+rVV10", "program": "dft", "known_error": "In our tests on 74 crystals, 83 quadrupole couplings of various elements lay typically 10% from the measured ones, and within 25% four times in five, though small ones can be far off."}, "notes": ["The gradients are for atoms at rest. Vzz is the tensor's principal value of largest size. A coupling is the size of eQVzz/h, for the isotope's tabulated quadrupole moment Q (Stone, IAEA, INDC(NDS)-0833, 2021). A site's number counts its element's sites in the structure's order.", "Spin–orbit coupling is left out, which can move the gradients at and beside Sb and Te. In our tests it moved some heavy elements' by next to nothing, and Bi's in Bi₂Se₃ by over half."], "caution": "Some of these results are doubtful; see the notes after them.", "structure": {"cell": {"a": 7.944, "b": 13.733, "c": 7.954, "beta": 109.42}, "sites": [["La", "4c", 0.25, 0.25, 0], ["La", "8f", 0.2424, 0.081, 0.4991], ["Sb", "4e", 0, 0.915, 0.25], ["Te", "4e", 0, 0.2517, 0.25], ["Te", "4e", 0, 0.5831, 0.25]], "relaxed_in": "r²SCAN+rVV10", "starting_structure": "a calculated one from the Alexandria database"}, "values": {"sites": {"La1": {"Vzz_1e21_V_per_m2": -6.13, "asymmetry": 0.02, "isotope": "139La", "quadrupole_coupling_size_MHz": 30.6, "highest_NQR_line_MHz": 6.55}, "La2": {"Vzz_1e21_V_per_m2": 2.81, "asymmetry": 0.13, "isotope": "139La", "quadrupole_coupling_size_MHz": 14.0, "highest_NQR_line_MHz": 2.99}, "Sb": {"Vzz_1e21_V_per_m2": -1.29, "asymmetry": 0.13, "Vzz_axis": "at 16° to its shortest bond (to La)", "isotope": "121Sb", "quadrupole_coupling_size_MHz": 16.9, "highest_NQR_line_MHz": 5.06}, "Te1": {"Vzz_1e21_V_per_m2": -0.95, "asymmetry": 0.87}, "Te2": {"Vzz_1e21_V_per_m2": 1.92, "asymmetry": 0.28}}}, "ground_state": {"method": "r²SCAN+rVV10", "program": "dft", "energy_above_hull_meV_per_atom": 0, "magnetic_order": "none"}, "notes_on_the_results": {"notes": ["At Sb, a coarser mesh of k-points changes the gradient by 9%.", "By Löwdin's projections, Sb's p orbital along the axis of Vzz holds 1.29 electrons, and the two across it 1.29 each on average. These counts move charge from anions to cations, so they compare only between sites with like neighbours, and to about 0.03 electron. In our tests an imbalance of under 0.2 electron followed the gradient poorly.", "At La1, La2, Te1 and Te2, a coarser mesh of k-points may change the gradient by up to a quarter, or by 0.04 × 10²¹ V/m² where it is small.", "Where the asymmetry is near 1, Vzz's sign and axis say little."]}, "run_times": {"this_property": ["r²SCAN+rVV10 single point with electric field gradients, 2 runs (12 atoms): 22 s (240 k-points) and 40 s (8×8×8 k-mesh) on 16 vCPUs (AMD EPYC).", "r²SCAN+rVV10 single point (12 atoms, 240 k-points): 35 s on 16 vCPUs (AMD EPYC).", "Together these used 26 vCPU-minutes."]}}